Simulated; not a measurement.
{"formula": "Fr2LiSbCl6", "space_group": "Fm-3m", "property": "spin–orbit splittings at the band edges", "method": {"name": "r²SCAN with spin–orbit coupling", "program": "dft", "known_error": "In our tests on 11 semiconductors with no atom heavier than tellurium, r²SCAN's split-off energies were typically 5% under the measured ones (in Carrier and Wei, arXiv:cond-mat/0403409), while its gaps are usually too narrow, and its spin splittings have had only one test against measurement (Sakano et al., arXiv:1205.3005)."}, "notes": ["The bands, and so the gap, were made self-consistent with spin–orbit coupling, with no atom moved.", "The crystal has an inversion, which with time reversal keeps every level twofold, so no band's spins are split.", "The remaining notes are on the crystal's structure and ground state.", "Nearly all the compounds of Fr from which the hull is built are copies of like elements' compounds, so a missing competing phase is likelier than usual.", "The gap of a halide in r²SCAN+rVV10 is typically 25 to 35% too narrow, by our tests.", "With spin–orbit coupling a gap in r²SCAN+rVV10 is usually too narrow, so it needn't be nearer the real one than the gap without."], "structure": {"cell": {"a": 10.491}, "sites": [["Fr", "8c", 0.25, 0.25, 0.25], ["Li", "4a", 0, 0, 0], ["Sb", "4b", 0.5, 0.5, 0.5], ["Cl", "24e", 0.2471, 0, 0]], "relaxed_in": "r²SCAN+rVV10", "starting_structure": "a guess, made by putting other elements into another crystal's structure, with its cell estimated from like compounds, by learned potentials and a fit to DFT's volumes"}, "values": {"r²SCAN_gap_without_the_coupling_eV": 3.25, "r²SCAN_gap_with_the_coupling_eV": 3.05, "valence_top_at": "X", "conduction_bottom_at": "Γ", "valence_spin_splitting_meV": 0, "valence_spin_splitting_coefficient_α_eV_Å": 0, "conduction_spin_splitting_meV": 0, "conduction_spin_splitting_coefficient_α_eV_Å": 0}, "ground_state": {"method": "r²SCAN+rVV10", "program": "dft", "energy_above_hull_meV_per_atom": 1, "magnetic_order": "none"}, "notes_on_the_results": {"notes": ["Without the coupling, the conduction edge at L has three levels within 1.08 eV. With it, the second pair of levels there lies 1.03 eV higher than the first, and the third 1.35 eV higher. The closest fit to one threefold level has a split-off energy of 586 meV. That doesn't count as a value, since levels so far apart may be unrelated, and fit by chance.", "Without the coupling, the valence edge isn't a threefold level that lies clear of the other bands, so it gets no split-off energy."]}, "run_times": {"this_property": ["r²SCAN single point, 2 runs (10 atoms): 6 s (3×3×3 k-mesh) and 6 s (5×5×5 k-mesh) on 4 vCPUs (Intel Xeon).", "r²SCAN single point with band energies, 2 runs (10 atoms, 3×3×3 k-mesh): 8 s (bands at 6 k-points) and 21 s (bands at 22 k-points) on 4 vCPUs (Intel Xeon).", "r²SCAN+SOC single point with band energies (10 atoms, 3×3×3 k-mesh, with a search for the band edges over many further k-points): 47 s on 16 vCPUs (Intel Xeon).", "Together these used 15 vCPU-minutes."]}}